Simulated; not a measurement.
{"formula": "Tl4SClF", "space_group": "P2_1/m", "property": "electric field gradients and quadrupole couplings", "method": {"name": "r²SCAN+rVV10", "program": "dft", "known_error": "In our tests on 74 crystals, 83 quadrupole couplings of various elements lay typically 10% from the measured ones, and within 25% four times in five, though small ones can be far off."}, "notes": ["The gradients are for atoms at rest. Vzz is the tensor's principal value of largest size. A coupling is the size of eQVzz/h, for the isotope's tabulated quadrupole moment Q (Stone, IAEA, INDC(NDS)-0833, 2021). A site's number counts its element's sites in the structure's order.", "Spin–orbit coupling is left out, which can move the gradients at and beside Tl. In our tests it moved some heavy elements' by next to nothing, and Bi's in Bi₂Se₃ by over half.", "We haven't compared a gradient at Tl1, Tl2 and Tl3 with measurement, so the known error doesn't cover it.", "The remaining notes are on the crystal's structure and ground state.", "Without spin–orbit coupling, the gap in r²SCAN+rVV10 of a halide of Tl or Pb is typically about 10% too narrow.", "With spin–orbit coupling a gap in r²SCAN+rVV10 is usually too narrow, so it needn't be nearer the real one than the gap without."], "caution": "Some of these results are doubtful; see the notes after them.", "values": {"sites": {"Tl1": {"Vzz_1e21_V_per_m2": -28.5, "asymmetry": 0.39}, "Tl2": {"Vzz_1e21_V_per_m2": -31.5, "asymmetry": 0.8}, "Tl3": {"Vzz_1e21_V_per_m2": -7.99, "asymmetry": 0.54}, "S": {"Vzz_1e21_V_per_m2": -1.66, "asymmetry": 0.8, "isotope": "33S", "quadrupole_coupling_size_MHz": 2.79, "highest_NQR_line_MHz": 1.54}, "Cl": {"Vzz_1e21_V_per_m2": -2.0, "asymmetry": 0.18, "Vzz_axis": "at 54° to its shortest bond (to Tl)", "isotope": "35Cl", "quadrupole_coupling_size_MHz": 3.96, "highest_NQR_line_MHz": 1.99}, "F": {"Vzz_1e21_V_per_m2": -1.43, "asymmetry": 0.53}}}, "structure": {"cell": {"a": 6.988, "b": 6.891, "c": 8.515, "beta": 108.45}, "sites": [["Tl", "2e", 0.0627, 0.25, 0.398], ["Tl", "2e", 0.0872, 0.25, 0.8834], ["Tl", "4f", 0.4525, 0.0131, 0.2622], ["S", "2e", 0.7747, 0.25, 0.5669], ["Cl", "2e", 0.718, 0.25, 0.0536], ["F", "2e", 0.296, 0.25, 0.6961]], "relaxed_in": "r²SCAN+rVV10", "starting_structure": "a calculated one from the Alexandria database"}, "ground_state": {"method": "r²SCAN+rVV10", "program": "dft", "energy_above_hull_meV_per_atom": 69, "magnetic_order": "none"}, "notes_on_the_results": {"notes": ["By Löwdin's projections, Cl's p orbital along the axis of Vzz holds 1.84 electrons, and the two across it 1.80 each on average. These counts move charge from anions to cations, so they compare only between sites with like neighbours, and to about 0.03 electron. In our tests an imbalance of under 0.2 electron followed the gradient poorly.", "Where the asymmetry is near 1, Vzz's sign and axis say little."]}, "run_times": {"this_property": ["r²SCAN+rVV10 single point with electric field gradients (14 atoms, 96 k-points): 11 s on 16 vCPUs (Intel Xeon).", "r²SCAN+rVV10 single point (14 atoms, 96 k-points): 11 s on 16 vCPUs (AMD EPYC).", "Together these used 5.9 vCPU-minutes."]}}